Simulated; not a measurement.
{"formula": "Ho(OH)2Cl", "space_group": "P2_1/m", "property": "band gap under pressure", "method": {"name": "r²SCAN+rVV10, from cells of slightly less and more volume with the shape and atoms relaxed, at 0 K", "program": "our DFT code", "known_error": "In our tests of r²SCAN on nine mostly stiff crystals without moments, the gap's dE/d ln V was on average 1.0 eV from the measured one and its dE/dP 7 meV per GPa, though a soft crystal's error per GPa can be many times that; none of those tests used our PAW files with 4f in the core."}, "notes": ["Its molecules, chains or layers are only weakly bound to one another, so the modulus, and any slope per GPa, is rough.", "The remaining notes are on the crystal's structure and ground state.", "Ho is calculated as trivalent, with its 4f electrons held in the core, so their moment and levels are left out. Its PAW file is pslibrary's, regenerated with an added f projector that was set by agreement with VASP.", "The gap in r²SCAN+rVV10 is usually too narrow, but the 4f levels that are left out, above all Pr's and Tb's, can really lie inside a wide gap, and make the real one narrower still."], "caution": "Some of these results are doubtful; see the notes after them.", "structure": {"cell": {"a": 6.112, "b": 3.578, "c": 6.561, "beta": 106.97}, "sites": [["Ho", "2e", 0.2132, 0.25, 0.3863], ["O", "2e", 0.0506, 0.25, 0.6614], ["O", "2e", 0.6039, 0.25, 0.4095], ["H", "2e", 0.1496, 0.25, 0.8067], ["H", "2e", 0.6236, 0.25, 0.2683], ["Cl", "2e", 0.7321, 0.25, 0.9297]], "relaxed_in": "r²SCAN+rVV10", "starting_structure": "a measured one from the Crystallography Open Database"}, "values": {"gap_slope_with_pressure_meV_per_GPa": null, "gap_slope_with_log_volume_eV": null, "least_direct_gap_slope_with_log_volume_eV": null, "hydrostatic_bulk_modulus_GPa": 53.5}, "ground_state": {"method": "r²SCAN+rVV10", "program": "our DFT code", "energy_above_hull_meV_per_atom": 0, "band_gap_eV": 5.24, "magnetic_order_without_4f_moments": "none"}, "notes_on_the_results": {"notes": ["With 2% less and more volume (steps of 0.02 in ln V), and the shape and atoms relaxed, the pressure changes by +1.09 and −1.05 GPa, which is a bulk modulus of 53.5 GPa. Each 1% of volume changes a by 0.52%, b by −0.05% and c by 0.29%, and the angles too.", "The r²SCAN+rVV10 gap changes by +39 meV when squeezed and by −25 meV when stretched. Those make no single slope. The squeezed side alone gives a dE/d ln V of −1.95 eV and the stretched side −1.25, and neither counts as a result.", "The least direct gap changes by +39 meV when squeezed and by −25 meV when stretched. Those make no single slope. The squeezed side alone gives a dE/d ln V of −1.95 eV and the stretched side −1.25, and neither counts as a result."]}, "run_times": {"this_property": ["Our DFT code, r²SCAN+rVV10 relaxation in a fixed cell, 7 runs (12 atoms, 280 k-points): from 11 s (1 step) to 23 s (5 steps) on 16 vCPUs, summing to 1.8 min.", "Our DFT code, r²SCAN+rVV10 single point with band energies, 3 runs (12 atoms, 72 k-points, bands at 77 k-points): 5 to 7 s each on 16 vCPUs (AMD EPYC), summing to 17 s.", "Together these used 34 vCPU-minutes."]}}